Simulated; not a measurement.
{"formula": "CuBr2·4H2O", "space_group": "P2_1/c", "property": "band gap and magnetic moments under pressure", "method": {"name": "r²SCAN+rVV10, from cells of slightly less and more volume with the shape and atoms relaxed, at 0 K", "program": "dft", "known_error": "In our tests of r²SCAN on nine mostly stiff crystals without moments, the gap's dE/d ln V was on average 1.0 eV from the measured one and its dE/dP 7 meV per GPa, though a soft crystal's error per GPa can be many times that, and those tests say nothing of a magnet's slopes."}, "notes": ["Its molecules, chains or layers are only weakly bound to one another, so the modulus, and any slope per GPa, is rough.", "The remaining notes are on the crystal's structure and ground state.", "Without a U, the gap in r²SCAN+rVV10 of a compound with moments on an open d shell can be several times too narrow.", "r²SCAN+rVV10 can choose the wrong magnetic order, or give one to a crystal that really has none."], "values": {"gap_slope_with_pressure_meV_per_GPa": -68.7, "gap_slope_with_log_volume_eV": 1.52, "least_direct_gap_slope_with_log_volume_eV": 1.37, "log_moment_slope_with_log_volume": 0.1, "hydrostatic_bulk_modulus_GPa": 22.1}, "structure": {"cell": {"a": 4.118, "b": 7.133, "c": 11.74, "beta": 105.46}, "sites": [["Cu", "2a", 0, 0, 0], ["O", "4e", 0.158, 0.0599, 0.1691], ["O", "4e", 0.2462, 0.057, 0.707], ["H", "4e", 0.0006, 0.517, 0.2848], ["H", "4e", 0.2114, 0.1909, 0.6877], ["H", "4e", 0.2273, 0.5092, 0.1327], ["H", "4e", 0.3793, 0.0018, 0.2092], ["Br", "4e", 0.4113, 0.7525, 0.5207]], "relaxed_in": "r²SCAN+rVV10", "starting_structure": "a calculated one from the Materials Project"}, "ground_state": {"method": "r²SCAN+rVV10", "program": "dft", "energy_above_hull_meV_per_atom": 0, "band_gap_eV": 1.27, "magnetic_order": "antiferromagnetic"}, "notes_on_the_results": {"notes": ["With 2% less and more volume (steps of 0.02 in ln V), and the shape and atoms relaxed, in the same magnetic order, the pressure changes by +0.46 and −0.42 GPa, which is a bulk modulus of 22.1 GPa. Each 1% of volume changes a by 0.39%, b by 0.28% and c by 0.27%, and the angles too.", "The r²SCAN+rVV10 gap changes by −31 meV when squeezed and by +30 meV when stretched, so dE/d ln V is 1.52 eV and dE/dP is −68.7 meV per GPa.", "The least direct gap changes by −28 meV when squeezed and by +27 meV when stretched, so its dE/d ln V is 1.37 eV and its dE/dP is −62.2 meV per GPa.", "The integral of the spin density's size, which is 0.07 μB per atom, changes by −0.20% when squeezed and by +0.19% when stretched, so d ln m/d ln V is 0.10."]}, "run_times": {"this_property": ["r²SCAN+rVV10 relaxation in a fixed cell, 9 runs (60 atoms, 81 k-points, spin-polarised): from 46 s to 3.9 min (both of those: 2 steps) on 16 vCPUs, summing to 19 min.", "r²SCAN+rVV10 single point with band energies, 3 runs (60 atoms, 81 k-points, bands at 38 k-points, spin-polarised): 2.9 to 3.9 min each on 16 vCPUs (Intel Xeon), summing to 11 min.", "Together these used 8.0 vCPU-hours."]}}